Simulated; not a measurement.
{"formula": "Sr4SeS3", "space_group": "C2/m", "property": "point defect", "of": {"defect": "Li on Sr's site", "site": ["Sr", "4i", 0.3714, 0, 0.129]}, "method": {"name": "HSE06 supercell at one k-point, with the atoms held where r²SCAN+rVV10 left them after a search in PBEsol, and corrected for its size", "program": "VASP 6.6.1, with our DFT code for the band gap and the permittivities, and pydefect 0.10.1 for the correction", "known_error": "Only two deep acceptors' levels were checked, which were 0.06 and 0.13 eV deeper than measured; it binds localised holes less deeply than our study in r²SCAN, by up to 2 eV in the widest gaps."}, "notes": ["This Li has no valence electron left to give once the defect's charge is −1, so at +1 the further holes are on the host's atoms. Only the nearest neighbours are listed, so longer bonds may be left out.", "The remaining notes are on the crystal's structure and ground state.", "The gap in r²SCAN+rVV10 is typically 20 to 30% too narrow, by our tests."], "caution": "Some of these results are doubtful; see the notes after them.", "values": {"host_band_gap_eV": 3.27, "stable_charges": null, "transition_levels": [{"charges": "+2/+1", "above_valence_band_eV": null, "below_conduction_band_eV": null}, {"charges": "+1/-1", "above_valence_band_eV": null, "below_conduction_band_eV": null}]}, "structure": {"cell": {"a": 14.241, "b": 4.293, "c": 7.44, "beta": 100.04}, "sites": [["Sr", "4i", 0.1255, 0, 0.3804], ["Sr", "4i", 0.3714, 0, 0.129], ["Se", "2a", 0, 0, 0], ["S", "2d", 0, 0.5, 0.5], ["S", "4i", 0.2514, 0, 0.7491]], "relaxed_in": "r²SCAN+rVV10", "starting_structure": "a calculated one from the Materials Project"}, "ground_state": {"method": "r²SCAN+rVV10", "program": "our DFT code", "energy_above_hull_meV_per_atom": 5, "magnetic_order": "none"}, "notes_on_the_results": {"notes": ["Charges from +3 to −1 were calculated, in a supercell of 48 atoms whose images lie 11.4 Å apart. There, at one mean-value k-point, away from Γ, VASP relaxed 17 defect structures with PBEsol, and then, with r²SCAN+rVV10, the best at each charge that the defect held. A relaxation stops, often at its first step in the second functional, once it is predicted to gain under 4 meV more in the first or 8 meV in the second, and that gain is counted. One that runs out of steps may have up to 50 meV left. The size correction (after Kumagai and Oba) uses a static permittivity of 10.3. Of two sites it is on the one that is lowest at a charge of −1, by 0.03 eV in PBEsol. Its other charges were started only there, and on another site its levels may differ.", "VASP then ran HSE06 on four of the defect's structures and on the perfect cell, with the atoms held. Those are the states that were stable in r²SCAN or might become so, and the hybrid hasn't tested any other charge. The valence-band top is the perfect cell's highest level, moved by r²SCAN's step from its k-point to the true top, and the gap of 3.3 eV is HSE06's by our DFT code.", "As the Fermi level rises through the gap, the defect's charge seems to go from +2 to +1, then −1. (+2/+1) isn't settled, and came out 0.15 eV above the valence-band top and 3.12 eV below the conduction-band bottom. (+1/−1) isn't settled: at a charge of 0, the study in r²SCAN, with self-interaction taken out, traps its hole, and the hybrid binds it less than that study does, and by under 0.6 eV if at all, on a structure from that study. Whatever that state's energy, the charges +1 and −1 cross 0.30 eV above the valence-band top and 2.98 eV below the conduction-band bottom, so the acceptor level is at least that deep. The charge of +1 may not be stable at all, since the state at a charge of 0 may lie lower.", "Counting from the valence-band top, the study from r²SCAN+rVV10's energies, in the same gap, has (0/−1) at 0.61 eV. That study's energy at a charge of 0 isn't plain r²SCAN's, whose self-interaction tends to spread a carrier. The trapped hole's energy is taken from its orbital, as calculated in the same structure without that carrier.", "At a charge of −1, it has 1 S at 2.67 Å and 2 Se at 2.68 to 2.75 Å, where Sr had 4 S at 3.01 to 3.04 Å and 2 Se at 3.08 Å (of which 3 S are now 3.44 to 3.57 Å away), and lies 0.6 Å off the site. At a charge of +1, it has 4 S at 2.58 to 3.24 Å and 2 Se at 2.64 to 2.67 Å, where Sr had 4 S at 3.01 to 3.04 Å and 2 Se at 3.08 Å, and lies 0.6 Å off the site, and 2 S atoms have moved 1.1 to 1.2 Å towards the defect's site, and two S have formed a bond of 2.14 Å. At a charge of +2, with one unpaired electron and 80% of the atoms' spin on two S, it has 2 S at 2.44 to 2.53 Å and 2 Se at 2.58 to 2.61 Å, where Sr had 4 S at 3.01 to 3.04 Å and 2 Se at 3.08 Å (of which 2 S are now 3.60 to 3.85 Å away), and lies 1.0 Å off the site, and one S atom has moved 2.4 Å towards the defect's site, and two S have formed a bond of 2.07 Å.", "With self-interaction taken out, the study in r²SCAN traps a hole 0.61 eV from the valence-band top, at a charge of 0. Methods can differ by half an eV or more on such a carrier, even on one structure.", "That near the valence-band top, and at so high a charge, (+2/+1) may not lie in the gap at all, given the error of the correction for the cell's size.", "These further numbers aren't settled. A state at a charge of 0 isn't counted, since a carrier is bound less than in r²SCAN with its self-interaction taken out. If it is counted, then by HSE06's own states, at +2, +1, 0 and −1, the metastable (0/−1) lies 0.18 eV above the valence-band top.", "No starting structure put a second hole into the first one's distortion, so a state with two may lie lower than any here, which would deepen its level or add one.", "HSE06 often makes so wide a gap too narrow, by a few tenths of an eV or, in the widest, by over 2 eV, so levels may lie further from one edge or both than is given, and one just inside the true gap may be missed."]}, "run_times": {"this_property": ["Our DFT code, r²SCAN single point, 2 runs (8 atoms): 8 s (48 k-points) and 12 s (200 k-points) on 4 vCPUs (AMD EPYC).", "Our DFT code, r²SCAN single point with band energies, 3 runs (8 atoms, 48 k-points): from 8 s (bands at 15 k-points) to 19 s (bands at 97 k-points) on 4 vCPUs (AMD EPYC), summing to 37 s.", "Our DFT code, HSE06 single point (8 atoms, 48 k-points): 23 s on 16 vCPUs (AMD EPYC).", "Our DFT code, r²SCAN single point with band energies (8 atoms, 80 k-points, bands at 4 k-points): 8 s on 4 vCPUs (AMD EPYC 9R45).", "Our DFT code, r²SCAN DFPT Γ-point phonons, permittivity and Born charges with their ground state (8 atoms, 48 k-points, further k-points of its own for the field's response): 2.2 min on 4 vCPUs (Intel Xeon Platinum 8488C).", "pydefect, finite-size charge corrections, 32 runs: 1 to 3 s each on 4 vCPUs, summing to 61 s.", "Its runs, timed or not, include those on the perfect crystal, and the semilocal search for the defect's structures."]}}